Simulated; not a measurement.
{"formula": "TaCoGe", "space_group": "F-43m", "property": "relaxed structure and formation energy", "method": {"name": "r²SCAN", "program": "dft", "known_error": "On alloys and other crystals with few anions or none in our tests, it missed measured formation enthalpies by 0.05 eV per atom and volumes by 1.5% on average. Its competing phases and elements may have used any of our builds. Put on one zero, their energies agreed within 0.13 meV per atom in nine of ten, but about one magnetic run in fifty ended in another state."}, "notes": ["A learned potential took the relaxation's first steps, and DFT finished it. No distortion of lower symmetry was looked for, except any that an order of spins or orbitals brings, so the crystal may be unstable against one.", "The values with spin–orbit coupling rest on a further run, with no atom moved. All the others leave it out.", "The hull is built from a list of measured and predicted phases of these elements, in the same method. Most of those were relaxed by a learned potential and then loosely by DFT, which in a few left the potential's cell as it was.", "In our tests the cohesive energies of 22 transition metals missed by 0.4 eV per atom on average, and a compound carries its elements' errors in proportion.", "The formation energy is relative to bcc Ta, ferromagnetic fcc Co (lower in r²SCAN than its usual form) and diamond Ge.", "r²SCAN puts the magnetic metals Cr, Fe and Co too low in energy beside many of their compounds, so one that has been made can seem unstable, most of all where that element is among its competing phases. In our tests, the formation energies of CoSb, Co₂P, Zr₂Co, HfCo₂, FeGe, FeSi and Cr₃Si lay about 0.1 to 0.2 eV per atom above measured ones, but those of Pt's alloys with Cr or Fe (CrPt₃, FePt, FePt₃ and Fe₃Pt) lay about as far below.", "In an intermetallic compound, boride, carbide or silicide of a transition metal, the gap in r²SCAN can be too wide as well as too narrow."], "values": {"formation_energy_eV_per_atom": -0.474, "energy_above_hull_meV_per_atom": 0, "cohesive_energy_eV_per_atom": 5.99, "band_gap_eV": 1.39, "gap_is_direct": false, "least_direct_gap_eV": 1.95, "density_g_per_cm3": 11.43, "volume_Å3_per_atom": 15.14, "magnetic_order": "none", "formation_energy_with_spin_orbit_eV_per_atom": -0.471, "band_gap_with_spin_orbit_eV": 1.36, "least_direct_gap_with_spin_orbit_eV": 1.81, "dimensions_of_bonding": 3, "is_polar": false, "nearest_neighbours_Å": {"Co–Ge": 2.45, "Ta–Co": 2.45}, "neighbours": {"Ta": "4 Co at 2.45 Å and 6 Ge at 2.83 Å", "Co": "4 Ge at 2.45 Å and 4 Ta at 2.45 Å", "Ge": "4 Co at 2.45 Å and 6 Ta at 2.83 Å"}, "lowest_mixture_of_other_formulas": [{"formula": "Ta6Co16Ge7", "space_group": "Fm-3m", "share_of_atoms": 0.46, "formation_energy_eV_per_atom": -0.208, "structure_is_from": "the Materials Project"}, {"formula": "Ta5Ge3", "space_group": "I4/mcm", "share_of_atoms": 0.381, "formation_energy_eV_per_atom": -0.418, "structure_is_from": "our own calculations"}, {"formula": "CoGe", "space_group": "Pnma", "share_of_atoms": 0.159, "formation_energy_eV_per_atom": -0.104, "structure_is_by_analogy": true}], "energy_above_that_mixture_meV_per_atom": -202}, "structure": {"cell": {"a": 5.663}, "sites": [["Ta", "4a", 0, 0, 0], ["Co", "4c", 0.25, 0.25, 0.25], ["Ge", "4b", 0.5, 0.5, 0.5]], "relaxed_in": "r²SCAN", "before_relaxation": {"source": "a calculated one from the Alexandria database", "space_group": "F-43m", "cell": {"a": 5.708}, "sites": [["Ta", "4a", 0, 0, 0], ["Co", "4c", 0.25, 0.25, 0.25], ["Ge", "4b", 0.5, 0.5, 0.5]]}}, "notes_on_the_results": {"notes": ["Another structure of this formula, one from the Materials Project in space group Pnma, lies 112 meV per atom above the crystal.", "The relaxed crystal is itself among the listed phases, one from Alexandria.", "No moments survive from a start with parallel spins.", "The band gap is indirect, from L to X. The least direct gap lies at a point near k = (1, 0.2, 0). Here k is in the reciprocal axes of the conventional cell."]}, "run_times": {"relaxation_and_ground_state": ["The learned potential PET-OMat, first guess at the structure, which DFT may not use (3 atoms): 9 s on 4 vCPUs (Intel Xeon).", "r²SCAN single point, 3 runs (3 atoms): from 3 s (5×5×5 k-mesh) to 5 s (9×9×9 k-mesh) on 4 vCPUs, summing to 12 s.", "r²SCAN relaxation (3 atoms, 6×6×6 k-mesh, 5 steps): 6 s on 4 vCPUs (AMD EPYC).", "r²SCAN single point with band energies, 2 runs (3 atoms, 6×6×6 k-mesh): 3 s (bands at 13 k-points) and 4 s (bands at 53 k-points) on 4 vCPUs (AMD EPYC).", "r²SCAN+SOC single point with band energies (3 atoms, 5×5×5 k-mesh, bands at 9 k-points): 6 s on 4 vCPUs (AMD EPYC).", "Together these used 2.7 vCPU-minutes."]}}